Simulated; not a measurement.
{"formula": "Y4CN", "space_group": "Imma", "property": "relaxed structure and formation energy", "method": {"name": "r²SCAN", "program": "dft", "known_error": "On alloys and other crystals with few anions or none in our tests, it missed measured formation enthalpies by 0.05 eV per atom and volumes by 1.5% on average. Its competing phases and elements may have used any of our builds. Put on one zero, their energies agreed within 0.13 meV per atom in nine of ten, but about one magnetic run in fifty ended in another state."}, "notes": ["A learned potential took the relaxation's first steps, and DFT finished it. No distortion of lower symmetry was looked for, except any that an order of spins or orbitals brings, so the crystal may be unstable against one.", "In our tests the cohesive energies of 22 transition metals missed by 0.4 eV per atom on average, and a compound carries its elements' errors in proportion.", "The states at the Fermi level are averaged over about 0.1 eV.", "A label such as Y1 counts that element's sites, in the structure's order.", "The formation energy is relative to hcp Y (ferromagnetic in r²SCAN, unlike the real metal; the moments lower that metal by about 40 meV per Y atom), graphite and N₂ molecules."], "structure": {"cell": {"a": 7.152, "b": 7.233, "c": 10.154}, "sites": [["Y", "8h", 0, 0.0181, 0.2425], ["Y", "8i", 0.2372, 0.25, 0.008], ["C", "4a", 0, 0, 0], ["N", "4c", 0.25, 0.25, 0.25]], "relaxed_in": "r²SCAN", "before_relaxation": {"source": "a calculated one from the Alexandria database", "space_group": "Imma", "cell": {"a": 7.176, "b": 7.233, "c": 10.147}, "sites": [["Y", "8h", 0, 0.0172, 0.2429], ["Y", "8i", 0.2366, 0.25, 0.007], ["C", "4a", 0, 0, 0], ["N", "4c", 0.25, 0.25, 0.25]]}}, "values": {"formation_energy_eV_per_atom": -0.823, "cohesive_energy_eV_per_atom": 5.64, "band_gap_eV": 0.0, "states_at_fermi_level_per_eV_per_atom": 0.52, "unenhanced_sommerfeld_coefficient_mJ_per_K2_per_mol_of_atoms": 1.23, "density_g_per_cm3": 4.83, "volume_Å3_per_atom": 21.89, "magnetic_order": "antiferromagnetic", "kind_of_order_is_decided_in_this_method": true, "net_moment_μB_per_formula_unit": 0.0, "dimensions_of_bonding": 3, "is_polar": false, "nearest_neighbours_Å": {"Y–N": 2.45, "Y–C": 2.47}, "neighbours": {"Y1": "2 N at 2.45 Å, 1 C at 2.47 Å and 9 Y at 3.35 to 3.62 Å", "Y2": "1 N at 2.46 Å, 2 C at 2.48 Å and 9 Y at 3.37 to 3.62 Å", "C": "6 Y (2 at 2.47 and 4 at 2.48 Å) [CY₆ octahedron, angles 86 to 94°]", "N": "6 Y (4 at 2.45 and 2 at 2.46 Å) [NY₆ octahedron, angles 86 to 94°]"}, "energy_above_hull_meV_per_atom": null}, "notes_on_the_results": {"notes": ["The energy above the hull has no value, since the competing phases weren't searched for spins that no one atom holds, which could lower them too. Nor were the elements, so the formation energy may be too low. The crystal's state without spin lies at least 40 meV per atom above the hull, by our list of measured and predicted phases in the same method, and perhaps much more.", "Through its 1 C and 2 N, Y1 shares edges with 3 Y, and corners with 9 Y (Y–N/C–Y 93 to 180°). Through its 2 C and 1 N, Y2 shares edges with 3 Y, and corners with 9 Y (Y–N/C–Y 93 to 180°).", "The spin density's absolute value adds up to 0.75 μB per formula unit, and the moments within atomic spheres, without their signs, to 0.15. Before it's relaxed, this state lies 1.0 meV per atom below the one without spin, and 1.2 on a finer k-mesh. Another pattern of the spins is too close in energy to rank, so the pattern is in doubt, and with it the bands near the Fermi level. DFT often gives a metal weak moments that the real one lacks, so this one's may not be real."]}, "run_times": {"relaxation_and_ground_state": ["The learned potential PET-MAD, first guess at the structure, which DFT may not use (12 atoms): 12 s on 4 vCPUs (AMD EPYC).", "r²SCAN single point, 30 runs: from 9 s (12 atoms, 5×5×5 k-mesh, light settings) to 8.4 min (24 atoms, 192 k-points, spin-polarised) on 4 vCPUs, summing to 45 min.", "r²SCAN single point, 3 runs: from 6 s (12 atoms, 7×7×7 k-mesh) to 16 s (12 atoms, 5×5×5 k-mesh, spin-polarised, light settings) on 16 vCPUs (AMD EPYC), summing to 31 s.", "r²SCAN relaxation, 2 runs: 6 s (12 atoms, 144 k-points, 5 steps) and 82 s (24 atoms, 192 k-points, spin-polarised, 4 steps) on 16 vCPUs.", "r²SCAN single point with band energies (24 atoms, 192 k-points, bands at 107 k-points, spin-polarised): 2.4 min on 16 vCPUs (Intel Xeon).", "Together these used 4.2 vCPU-hours."]}}